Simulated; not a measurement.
{"formula": "Zn2P2O7", "space_group": "C2/m", "property": "point defect", "of": {"defect": "C on O's site", "site": ["O", "2c", 0, 0, 0.5]}, "method": {"name": "r²SCAN supercell at one k-point, searched from several starting structures in PBEsol, relaxed in VASP, given its energies by single points in our DFT code, corrected for its size, and set against HSE06's band edges", "program": "VASP 6.6.1 for the supercells' structures, with our DFT code for their energies, our DFT code for the band edges and the permittivity, and pydefect 0.10.1 for the correction", "known_error": "Twenty-four acceptors' levels were 0.26 eV from measured ones on average, and mostly too deep; formation energies were 0.5 eV off for Schottky and Frenkel pairs, nearly all in halides, and a like calculation of neutral oxygen vacancies was 0.8 eV off. All those tests but the oxygen vacancies' had VASP's energies for the supercells, and not our DFT code's. The cells weren't relaxed again in our DFT code, which would usually change the energies only slightly. A capture's relaxation and emission peak are more sensitive to that."}, "notes": ["The remaining notes are on the crystal's structure and ground state.", "A real form can lie above another if it is made at high pressure or temperature. DFT can also misrank two forms, as r²SCAN puts rutile above anatase, and hcp Co above bcc.", "The gap in r²SCAN is typically 20 to 30% too narrow, by our tests."], "caution": "Some of these results are doubtful; see the notes after them.", "values": {"host_band_gap_eV": 5.93, "stable_charges": null, "transition_levels": [{"charges": "+2/+1", "above_valence_band_eV": 1.24, "below_conduction_band_eV": 4.69}, {"charges": "+1/0", "above_valence_band_eV": null, "below_conduction_band_eV": null}, {"charges": "0/-1", "above_valence_band_eV": null, "below_conduction_band_eV": null}, {"charges": "-1/-2", "above_valence_band_eV": 3.35, "below_conduction_band_eV": 2.58}], "formation_energy_with_fermi_level_at_valence_band_top_eV": {"+2": null, "+1": 2.08, "0": null, "-1": 6.6, "-2": 9.95}, "formation_energy_with_fermi_level_in_mid_gap_eV": null, "growth_for_these_energies": {"favours_the_defect": "most", "chemical_potentials_from_elements_at_0_K_eV": {"C": 0.0, "O": -3.2}, "in_equilibrium_with": ["elemental C", "solid Zn₃(PO₄)₂ from the Materials Project", "solid ZnP₂ from the Materials Project"]}, "unpaired_electrons": {"+2": null, "+1": 1, "0": 0, "-1": 1, "-2": 0}, "capture_of_a_carrier": {"charge_before": -2, "captures": "hole", "zero_phonon_line_eV": 3.35, "relaxation_energy_eV": 1.36, "mean_phonon_energy_meV": 64, "huang_rhys_factor": null, "classical_barrier_to_nonradiative_capture_eV": 0.72, "emission_peak_if_radiative_eV": 1.99, "emission_width_at_300_K_eV": 0.76}}, "structure": {"cell": {"a": 6.563, "b": 8.263, "c": 4.513, "beta": 104.86}, "sites": [["Zn", "4g", 0, 0.3094, 0], ["P", "4i", 0.2157, 0, 0.4071], ["O", "2c", 0, 0, 0.5], ["O", "4i", 0.382, 0, 0.7136], ["O", "8j", 0.2224, 0.153, 0.222]], "relaxed_in": "r²SCAN", "starting_structure": "a calculated one from the Materials Project"}, "ground_state": {"method": "r²SCAN", "program": "our DFT code", "energy_above_hull_meV_per_atom": 10, "magnetic_order": "none"}, "notes_on_the_results": {"notes": ["Charges from +2 to −2 were calculated, in a supercell of 88 atoms whose images lie 9.7 Å apart. There, at one k-point, VASP relaxed 15 defect structures with PBEsol, and then, with r²SCAN, the best at each charge that the defect held. A relaxation stops, often at its first step in the second functional, once it is predicted to gain under 4 meV more in the first or 8 meV in the second, and that gain is counted. One that runs out of steps may have up to 50 meV left. The size correction (after Kumagai and Oba) uses a static permittivity of 8 to 27 by axis. Of three sites it is on the one that is lowest at a charge of −2, by 0.34 and 1.41 eV in PBEsol. Its other charges were started only there, and on another site its levels may differ.", "Aligned by the mean electrostatic potential, HSE06's valence-band top lies 0.95 eV below r²SCAN's, and its conduction-band bottom 0.44 eV above r²SCAN's, whose gap is 4.54 eV with the supercell's settings. Unless it is said below, a deep level stays put while those edges move, so its depth changes by that edge's shift.", "The formation energies and levels are from single points in our DFT code with r²SCAN, at the same k-point, on the structures that VASP relaxed: the perfect cell's and the defect's at charges of +2, +1, 0, −1 and −2. The elements' energies are our DFT code's too, as the chemical potentials are. The structures, the spins, the orbitals that decide which states count and the relaxation that follows a capture are VASP's. So are r²SCAN's own gap and band edges above, and the energy by which the perfect crystal traps a carrier, which therefore compares only roughly with the energies here.", "At a charge of −2, it has 2 P at 1.69 Å and 2 Zn at 2.11 Å, where O had 2 P at 1.58 Å, and lies 0.7 Å off the site, and 2 Zn atoms have moved 0.9 Å towards the defect's site. At a charge of −1, with one unpaired electron and 66% of the atoms' spin on one C, it has 2 P at 1.71 Å and 1 Zn at 2.09 Å, where O had 2 P at 1.58 Å, and lies 0.6 Å off the site, and one Zn atom has moved 0.8 Å towards the defect's site. At a charge of +1, with one unpaired electron and 61% of the atoms' spin on one C, it has 1 O at 1.45 Å and 2 P at 1.68 to 1.77 Å, where O had 2 P at 1.58 Å, and lies 0.3 Å off the site, and one O atom has moved 0.8 Å towards the defect's site. At a charge of +2, it has 1 O at 1.30 Å and 1 P at 1.71 Å, where O had 2 P at 1.58 Å, and one O atom has moved 1.0 Å towards the defect's site.", "At a charge of 0 it or the atoms near it can rearrange, but the best such structure that was found misses being stable by 0.22 eV where it comes nearest: it has 2 P at 1.68 Å, where O had 2 P at 1.58 Å.", "At a charge of −2 the defect can capture a hole from the valence-band top, which frees 3.35 eV. The atoms then move, and give 1.36 eV to phonons, so the emission peaks at 1.99 eV. Of that relaxation, 0.45 eV is the correction for the cell's size, mostly for the ions' polarisation beyond it. The motion and its forces are only those within the cell. By the forces that set off that motion, the phonons' mean energy is 64 meV, and so the Huang–Rhys factor is 21. That makes the band 0.70 eV wide at half its height in the cold, and 0.76 eV at 300 K. The two states' parabolas cross 0.72 eV up, which is the classical barrier to capture without light. Any error in HSE06's gap passes into these energies. Stiff modes rule the phonons' mean energy, and far softer ones may rule the atoms' motion, so that Huang–Rhys factor can't be trusted. The hole is taken from its band's edge, though by this method it first traps itself in this crystal, by 0.65 eV, which would lower the zero-phonon line by as much. In our tests in GaN, this method's emission peaks were 0.15 to 0.9 eV too low.", "The closed shell at a charge of 0 came out unstable beside a stable open one, from whose structure it wasn't started. So a lower form or spin of it may have been missed, and its energy and levels aren't settled. That charge may be the lowest in mid-gap, so the energy there isn't settled.", "These numbers aren't settled, and are only for information. With the Fermi level at the valence-band top, the formation energy came out at 4.56 eV at a charge of 0. Counted from the valence-band top, the runs put the level (+1/−1) at 2.26 eV.", "O₂ is taken as no richer than at 1000 K and 1 bar, and all else is at 0 K. With the Fermi level less than 0.96 eV below the conduction-band bottom its energy is below zero, so it would form until it had pushed the Fermi level back.", "Only the nearest neighbours are listed, so longer bonds may be left out. HSE06 often makes so wide a gap too narrow, by a few tenths of an eV or, in the widest, by over 2 eV, so levels may lie further from one edge or both than is given, and one just inside the true gap may be missed. The edges' error also passes into the formation energies of charged states, and of those with a shallow or localised carrier.", "With two or more holes, this defect may have a lower structure than the search found, since the atoms around it can then bond or move in more ways than were tried. So the values that this is likeliest to change aren't given, and the others are for the structures that were found.", "The remaining notes are on the crystal's structure and ground state.", "The crystal lies 10 meV per atom above another structure of this formula, one from the Materials Project in space group Pbcm."]}, "run_times": {"this_property": ["Our DFT code, r²SCAN single point, 7 runs: from 6 s (11 atoms, 80 k-points) to 2.6 min (88 atoms, 1 k-point, spin-polarised, charged cell) on 4 vCPUs (Intel Xeon), summing to 9.1 min.", "Our DFT code, HSE06 single point with band energies (11 atoms, 48 k-points, bands at 1 k-point): 12 s on 16 vCPUs (Intel Xeon).", "Our DFT code, r²SCAN single point with band energies (11 atoms, 192 k-points, bands at 4 k-points): 8 s on 4 vCPUs (Intel Xeon).", "Our DFT code, r²SCAN DFPT Γ-point phonons, permittivity and Born charges with their ground state (11 atoms, 80 k-points): 1.7 min on 16 vCPUs (Intel Xeon).", "pydefect, finite-size charge corrections, 18 runs: 2 to 5 s each on 4 vCPUs (Intel Xeon), summing to 44 s.", "Its runs, timed or not, include those on the perfect crystal, and any on an element, but not those behind its hull of competing phases."]}}